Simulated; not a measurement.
{"formula": "Sr4PdAu2", "space_group": "Cm", "property": "Mössbauer parameters", "of": {"nucleus": "197Au"}, "method": {"name": "r²SCAN", "program": "dft", "known_error": "Those of linear gold(I) were 11 to 38% too small, and those of square-planar gold(III) up to 1.9 mm/s off, most of all where the measured one is near zero."}, "notes": ["Spin–orbit coupling is left out, which can move the gradients at and beside Au. In our tests it moved some heavy elements' by next to nothing, and Bi's in Bi₂Se₃ by over half.", "The line was fitted to shifts from −1.47 to +2.45 mm/s, so one outside that range may be further off."], "caution": "Some of these results are doubtful; see the notes after them.", "values": {"sites": {"Au1": {"isomer_shift_mm_per_s": null, "quadrupole_splitting_mm_per_s": 0.87, "Vzz_1e21_V_per_m2": 7.54, "asymmetry": 0.76, "Vzz_axis": "at 88° to its shortest bond (to Au)"}, "Au2": {"isomer_shift_mm_per_s": null, "quadrupole_splitting_mm_per_s": -0.92, "Vzz_1e21_V_per_m2": -8.01, "asymmetry": 0.72, "Vzz_axis": "towards a neighbouring Sr"}, "Au3": {"isomer_shift_mm_per_s": null, "quadrupole_splitting_mm_per_s": 1.42, "Vzz_1e21_V_per_m2": 12.2, "asymmetry": 0.8, "Vzz_axis": "along c"}}}, "structure": {"cell": {"a": 12.304, "b": 9.455, "c": 8.303, "beta": 109.11}, "sites": [["Sr", "2a", 0, 0, 0], ["Sr", "2a", 0.0074, 0, 0.5096], ["Sr", "2a", 0.4963, 0, 0.0036], ["Sr", "2a", 0.5051, 0, 0.504], ["Sr", "4b", 0.2266, 0.2447, 0.8677], ["Sr", "4b", 0.2419, 0.2419, 0.3663], ["Pd", "2a", 0.2791, 0, 0.1406], ["Pd", "2a", 0.2931, 0, 0.6474], ["Au", "2a", 0.7841, 0, 0.6401], ["Au", "2a", 0.7844, 0, 0.1462], ["Au", "4b", 0.4445, 0.2473, 0.7248]], "relaxed_in": "r²SCAN", "starting_structure": "a calculated one from the Alexandria database"}, "ground_state": {"method": "r²SCAN", "program": "dft", "energy_above_hull_meV_per_atom": 27, "magnetic_order": "none"}, "notes_on_the_results": {"notes": ["The parameters are for atoms at rest. Velocities are for the γ ray of 77.3 keV. The splitting has the sign of eQVzz, for the ground level's tabulated quadrupole moment Q of +547 mb (Stone, IAEA, INDC(NDS)-0833, 2021). A site's number counts its element's sites in the structure's order.", "At Au1 the isomer shift comes out as +6.67 mm/s.", "At Au1, a coarser mesh of k-points changes the quadrupole splitting by 0.06 mm/s.", "At Au2 the isomer shift comes out as +7.76 mm/s.", "At Au3 the isomer shift comes out as +6.87 mm/s.", "By Löwdin's projections in the DFT code, Au1's d orbitals hold 9.71 electrons, and dxy + dx²−y² − (dxz + dyz)/2 − dz² is −0.01, with z along the axis of Vzz; Au2's d orbitals hold 9.71 electrons, and dxy + dx²−y² − (dxz + dyz)/2 − dz² is 0.00, with z along the axis of Vzz; Au3's d orbitals hold 9.69 electrons, and dxy + dx²−y² − (dxz + dyz)/2 − dz² is 0.00, with z along the axis of Vzz. These counts move charge from anions to cations, so they compare only between sites with like neighbours, and to about 0.03 electron. A positive imbalance makes Vzz more positive, but uneven p orbitals, which aren't counted, often outweigh it.", "The isomer shift is against a source in Pt, from the density at the nucleus by a straight line that is fitted to the measured shifts of 12 sites. It misses those by nearly a fifth of their range, so the shift isn't given as a value."]}, "run_times": {"this_property": ["r²SCAN single point with electric field gradients (14 atoms, 448 k-points): 65 s on 16 vCPUs (Intel Xeon).", "r²SCAN single point with electric field gradients on a coarser k-mesh as a check (14 atoms, 243 k-points): 2.1 min on 4 vCPUs (Intel Xeon).", "r²SCAN single point (14 atoms, 243 k-points): 1.8 min on 16 vCPUs (Intel Xeon).", "Together these used 54 vCPU-minutes."]}}